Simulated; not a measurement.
{"material": "amorphous As₃₄Ge₃₀Te₃₆", "nominal_atomic_percent": {"As": 34.0, "Ge": 30.0, "Te": 36.0}, "how_its_cells_were_made": "A learned potential (a NEP) cooled 6 melts of about 100 atoms (starting temperature 1200 K) at 0.7 K/ps, under 0.3 GPa, and another, PET-MAD, annealed them. VASP, in r²SCAN+rVV10 without spin, then relaxed each glass's atoms and volume at 0 K. The melts were cooled under a load, which was chosen to bring six trial glasses near their measured densities. So fast a quench leaves more disorder than a real glass has, and the composition may really crystallise or unmix.", "cell": "Number 2 of 6. One cell's values scatter about the glass's.", "atoms_in_the_cell": {"As": 34, "Ge": 30, "Te": 36}, "structure": {"method": "A learned potential's quench, last relaxed in r²SCAN+rVV10 by our DFT code.", "cubic_cell_side_angstrom": 14.398, "positions_angstrom": {"As": [[7.62, 8.8, 2.48], [11.29, 5.4, 12.38], [5.1, 5.72, 7.33], [7.61, 9.05, 10.42], [13.6, 7.27, 13.81], [7.12, 2.64, 13.94], [9.96, 11.67, 1.72], [3.72, 6.44, 10.26], [12.29, 14.04, 3.91], [4.32, 8.27, 4.55], [1.46, 4.66, 8.68], [0.65, 5.84, 12.44], [5.04, 4.84, 5.03], [3.58, 1.96, 6.82], [9.31, 11.09, 5.85], [6.25, 7.23, 1.18], [6.03, 10.69, 2.17], [11.64, 2.12, 12.63], [5.55, 2.45, 5.36], [9.83, 1.89, 10.94], [6.16, 3.0, 1.76], [7.71, 11.47, 9.83], [5.77, 3.86, 12.22], [4.03, 7.41, 2.23], [13.24, 5.28, 10.84], [2.21, 0.02, 1.44], [12.8, 3.88, 2.55], [7.94, 9.16, 6.57], [3.53, 13.63, 8.27], [5.08, 10.6, 4.44], [3.16, 3.99, 10.34], [7.38, 5.57, 4.73], [2.82, 6.54, 7.83], [1.52, 7.49, 10.78]], "Ge": [[13.43, 1.86, 3.87], [3.64, 11.65, 9.75], [9.89, 8.62, 9.43], [10.49, 3.2, 2.16], [13.69, 10.02, 8.54], [3.21, 12.14, 4.09], [11.72, 1.65, 9.13], [7.65, 0.12, 8.58], [5.67, 12.33, 10.99], [7.16, 5.24, 2.28], [0.94, 9.63, 4.97], [4.61, 3.55, 8.38], [3.83, 9.69, 1.18], [11.14, 9.81, 4.92], [10.64, 10.93, 13.63], [13.37, 6.03, 5.31], [10.75, 7.67, 11.54], [5.7, 0.57, 13.5], [1.62, 3.39, 6.58], [11.99, 14.08, 12.34], [6.45, 10.74, 7.8], [11.42, 13.64, 1.64], [3.86, 3.69, 1.04], [1.57, 4.31, 2.12], [2.28, 9.21, 12.38], [8.24, 11.62, 3.59], [10.83, 7.09, 7.74], [6.77, 7.98, 4.64], [10.14, 0.55, 4.84], [9.79, 4.33, 10.7]], "Te": [[9.88, 1.12, 0.61], [13.76, 2.69, 10.92], [1.66, 5.47, 5.06], [13.68, 2.2, 6.48], [14.07, 7.82, 3.42], [13.44, 7.36, 7.85], [4.16, 9.57, 8.29], [7.06, 2.64, 7.57], [9.51, 5.39, 1.18], [11.2, 10.82, 9.43], [10.4, 7.31, 5.18], [5.79, 13.23, 6.86], [10.36, 4.59, 8.14], [4.48, 13.96, 2.64], [7.89, 14.23, 3.79], [7.42, 5.44, 10.83], [1.12, 8.93, 0.29], [13.19, 10.98, 6.04], [4.85, 9.22, 13.03], [1.01, 11.51, 2.93], [5.5, 0.58, 10.85], [10.07, 14.19, 7.32], [11.75, 9.85, 2.37], [13.33, 12.98, 14.31], [3.17, 1.59, 13.89], [1.64, 11.56, 11.38], [4.2, 5.45, 13.57], [12.89, 9.07, 12.02], [9.55, 13.1, 12.46], [1.96, 12.95, 6.25], [8.72, 8.94, 12.89], [13.1, 13.78, 10.03], [14.04, 3.28, 0.35], [5.52, 12.15, 13.57], [9.81, 3.13, 4.69], [1.65, 1.79, 3.36]]}}, "density": {"method": "The volume that VASP's r²SCAN+rVV10 gave after the learned potential's quench.", "known_error": "It was about 4% under the measured density in 32 chalcogenide glasses and films.", "g_per_cm3": 5.19}, "thermal_conductivity": {"method": "Calculated by the harmonic theory of Allen and Feldman, in r²SCAN+rVV10 without spin, by our plane-wave PAW DFT code. That relaxed the cell's atoms again at its volume, to 0.003 eV/Å, and found its force constants by perturbation theory, at 300 eV and Γ. They were interpolated to 4×4×4 wavevectors. The long-ranged forces of the Born charges are left out in this cell, where the filled and empty levels at that k-point, which may be a defect's, lie within 0.5 eV, and the levels there are smeared by 0.05 eV. A mode's diffusivity sums its couplings to the others by the heat flux, and we gave that sum's delta function a Gaussian's standard deviation of 0.4 meV, which is four spacings of the lower half of the modes. The modes have Bose–Einstein statistics, and the structure is frozen at every temperature. Anharmonicity, the long free paths of sound waves, any electrons' heat and a film's interfaces are left out.", "known_error": "It usually reads low, and it failed its check on changes. For about 35 chalcogenide glasses and films at room temperature, it gave a median of about 0.75 of the measured value, and 0.6 to 1.15 for eight in ten. Most bulk selenides read about 0.7, as did Ge₂Sb₂Te₅, the best-measured film, while one laboratory's films and two Te-rich glasses mostly read high. It followed the changes among bulk Ge–Ga–Se glasses, but among like tellurides it did worse than assuming none. Other temperatures are unchecked, and many such glasses soften or crystallise below 600 K.", "at_300_k_w_per_m_k": 0.146, "along_x_y_and_z_at_300_k_w_per_m_k": [0.132, 0.156, 0.151], "by_temperature_w_per_m_k": {"100 K": 0.134, "150 K": 0.141, "200 K": 0.144, "250 K": 0.146, "300 K": 0.146, "400 K": 0.147, "500 K": 0.148, "600 K": 0.148}}, "run_times": ["r²SCAN+rVV10 relaxation, perturbation theory and Allen–Feldman sums in our DFT code (100 atoms): 1,016 s on 16 vCPUs (AMD EPYC)."]}